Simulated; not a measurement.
{"formula": "Fe3Se4", "space_group": "P-1", "property": "relaxed structure and formation energy", "method": {"name": "r²SCAN", "program": "dft", "known_error": "On magnetic metals in our tests, it missed measured formation enthalpies by 0.08 eV per atom and volumes by 2% on average. Its competing phases and elements may have used any of our builds. Put on one zero, their energies agreed within 0.13 meV per atom in nine of ten, but about one magnetic run in fifty ended in another state."}, "notes": ["A learned potential took the relaxation's first steps, and DFT finished it. No distortion of lower symmetry was looked for, except any that an order of spins or orbitals brings, so the crystal may be unstable against one.", "The hull is built from a list of measured and predicted phases of these elements, in the same method. Most of those were relaxed by a learned potential and then loosely by DFT, which in a few left the potential's cell as it was.", "In our tests the cohesive energies of 22 transition metals missed by 0.4 eV per atom on average, and a compound carries its elements' errors in proportion.", "The states at the Fermi level are averaged over about 0.1 eV.", "A label such as Fe1 counts that element's sites, in the structure's order.", "The formation energy is relative to ferromagnetic bcc Fe and trigonal Se.", "Without a U, r²SCAN can turn an insulating sulfide or selenide with moments into a metal, as r²SCAN did GaV₄S₈ in our tests, though most such metals had no gap in HSE06 either.", "r²SCAN can give a metal moments that are too large, or that the real one lacks, and can choose the wrong order."], "caution": "Some of these results are doubtful; see the notes after them.", "values": {"formation_energy_eV_per_atom": -0.306, "energy_above_hull_meV_per_atom": 108, "cohesive_energy_eV_per_atom": 3.75, "band_gap_eV": 0.0, "states_at_fermi_level_per_eV_per_atom": 0.31, "unenhanced_sommerfeld_coefficient_mJ_per_K2_per_mol_of_atoms": 0.73, "density_g_per_cm3": 5.56, "volume_Å3_per_atom": 20.62, "magnetic_order": "ferrimagnetic", "kind_of_order_is_decided_in_this_method": true, "net_moment_μB_per_formula_unit": 3.7, "dimensions_of_bonding": 3, "is_polar": false, "nearest_neighbours_Å": {"Fe–Se": 2.37}, "neighbours": {"Fe1 and Fe3": "5 Se at 2.40 to 2.58 Å and 3 Fe at 2.63 to 2.93 Å", "Fe2": "5 Se at 2.37 to 2.56 Å and 3 Fe (1 at 2.89 and 2 at 2.93 Å)", "Se1, Se2 and Se4": "4 Fe at 2.37 to 2.58 Å", "Se3": "3 Fe (1 at 2.39, 1 at 2.40 and 1 at 2.45 Å)"}, "lowest_mixture_of_other_formulas": [{"formula": "Fe4Se5", "space_group": "P4/n", "share_of_atoms": 0.964, "formation_energy_eV_per_atom": -0.429, "structure_is_from": "our own calculations"}, {"formula": "Se", "share_of_atoms": 0.036}], "energy_above_that_mixture_meV_per_atom": 108}, "measured": ["Measured on Fe3Se4 (C2/m): band gap 0 eV (metallic, no gap).", "Measured on Fe3Se4 (monoclinic, pseudo NiAs type, C2/m): density 6.52 g/cm³ (powder, 293 K, X-ray density from cell, neutron diffraction).", "Measured on Fe3Se4 (C2/m): formation enthalpy -235 kJ/mol, or -0.348 eV per atom (give or take 0.044, at 298 K).", "Measured on Fe3Se4 (C2/m): formation enthalpy -235 kJ/mol (powder, 298.15 K, assessed thermochemical data).", "Measured on Fe3Se4 (C2/m): formation enthalpy -212.2 kJ/mol.", "Measured on Fe3Se4 (ordered NiAs type, C2/m): saturation moment per atom 0.0986 μB.", "Measured on Fe3Se4 (C2/m): saturation moment per atom 0.1671 μB (powder, experimental value quoted from Tewari 2020).", "Measured on Fe3Se4 (C2/m): saturation moment per atom 0.1286 μB (powder, experimental value quoted from Lambert-Andron 1969).", "Measured on Fe3Se4 (C2/m): volume 17.70 Å³/atom (diffraction)."], "structure": {"cell": {"a": 6.545, "b": 6.56, "c": 6.767, "alpha": 95.36, "beta": 90.29, "gamma": 93.77}, "sites": [["Fe", "2i", 0.0425, 0.2262, 0.4057], ["Fe", "2i", 0.1043, 0.4475, 0.8162], ["Fe", "2i", 0.276, 0.5875, 0.4502], ["Se", "2i", 0.127, 0.8575, 0.2801], ["Se", "2i", 0.2301, 0.374, 0.1289], ["Se", "2i", 0.2721, 0.7761, 0.7792], ["Se", "2i", 0.3584, 0.2754, 0.6127]], "relaxed_in": "r²SCAN", "before_relaxation": {"source": "a calculated one from the Open Quantum Materials Database", "space_group": "R-3", "cell": {"a": 9.184, "c": 10.408}, "sites": [["Fe", "18f", 0.0169, 0.1741, 0.3912], ["Se", "6c", 0, 0, 0.2186], ["Se", "18f", 0.0155, 0.385, 0.2542]]}}, "notes_on_the_results": {"notes": ["The crystal's relaxation began in space group R-3 with 14 atoms in the primitive cell, and didn't keep that symmetry.", "Through its 5 Se, each Fe shares edges with 5 Fe, and corners with 4 Fe (Fe–Se–Fe 127 to 133°).", "Another structure of this formula, one built by analogy with a form of Co₃Se₄, in space group Fd-3m, lies 51 meV per atom below the crystal. That structure has a formation energy of −0.357 eV per atom and 20.3 Å³ per atom, and is listed with 14 atoms in its primitive cell. On its own mesh of k-points, that structure's gap is zero in r²SCAN (a full calculation may find another magnetic order, and a gap that differs by about 1 eV).", "Another structure of this formula, a measured one (COD 1527086) in space group C2/m, lies 12 meV per atom below the crystal.", "Against the structure on which the magnetic orders were first compared, the lowest one's relaxation strains the crystal by up to 6.1% and shifts atoms by up to 0.27 Å."]}, "run_times": {"relaxation_and_ground_state": ["The learned potential PET-OMat, first guess at the structure, which DFT may not use (14 atoms): 9 s on 4 vCPUs (Intel Xeon).", "r²SCAN single point, 2 runs (14 atoms): 15 s (128 k-points, light settings) and 34 s (54 k-points, spin-polarised) on 4 vCPUs (Intel Xeon).", "r²SCAN single point, 20 runs (spin-polarised): from 11 s (28 atoms, 4×4×4 k-mesh, light settings) to 77 s (14 atoms, 128 k-points, light settings) on 16 vCPUs, summing to 8.9 min.", "r²SCAN relaxation, 8 runs (spin-polarised): from 18 s (14 atoms, 144 k-points, 2 steps) to 5.8 min (28 atoms, 64 k-points, 15 steps) on 16 vCPUs, summing to 18 min.", "r²SCAN single point with band energies (14 atoms, 336 k-points, bands at 394 k-points, spin-polarised): 2.3 min on 16 vCPUs (Intel Xeon).", "Together these used 7.8 vCPU-hours."]}}